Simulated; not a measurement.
{"formula": "La2PtGe3", "space_group": "Fmmm", "property": "orbital make-up of the electronic states", "method": {"name": "r²SCAN, with Löwdin's projections of the states", "program": "our DFT code", "known_error": "In our tests on 61 crystals, our DFT code and VASP agreed within 0.05 eV on a centre and 1 point on a share nine times in ten, but another choice of orbitals often changes a share by 10 to 60% of itself, and typically moves a centre by 0.1 eV, or by 0.3 for an early metal's d and 0.7 for a metal's p."}, "notes": ["Our DFT code projects the states on free atoms' orbitals, made orthogonal by Löwdin's method, and our own script averages over energy, so counts and shares are approximate.", "A shell's centre is the mean energy of the middle 80% of its filled states, over all its element's atoms, and its marks are the means around their 10% and 90% points. Its count includes its share of the bonds, so a formally empty shell has one too.", "Energies are from the Fermi level, and states are counted down to −12 eV, or −17 for La 5d, Ge 4s and Ge 4p. A shell may have gaps between its marks, so its centre is a mean and needn't be a level. Weight in a distant band can pull a mark far out, and the centre too.", "Densities of states are of both spins, and are converged to about 5%, except beside narrow peaks and in dips. Those at the Fermi level are averaged over about 0.1 eV, so beside a steep edge they take in its tail.", "The rest of the states lies in shells that aren't named, such as most elements' outer s, or in no orbital, as between the atoms. Most metals' empty p shells aren't projected on, so their neighbours' counts and shares take in part of that weight.", "The d shell of La is wide enough to take in part of the neighbours' states, so its weight in the filled states and at the Fermi level can be too high.", "The f shell of La is empty in the free atom, so its count is mixed in from other states, and its weight in the filled states and at the Fermi level depends much on the projection.", "These states are calculated without spin–orbit coupling, which would split Pt 5d."], "structure": {"cell": {"a": 8.565, "b": 8.814, "c": 14.794}, "sites": [["La", "8f", 0.25, 0.25, 0.25], ["La", "8h", 0, 0.2489, 0], ["Pt", "8i", 0, 0, 0.3339], ["Ge", "8i", 0, 0, 0.1683], ["Ge", "16n", 0.2484, 0, 0.4159]], "relaxed_in": "r²SCAN", "starting_structure": "a calculated one from the Alexandria database"}, "values": {"filled_shells": {"La 5d": {"electrons_per_atom": 2.1, "centre_eV": -2.48, "lower_mark_eV": -7.8, "upper_mark_eV": -0.3}, "La 4f": {"electrons_per_atom": 0.2, "centre_eV": -2.01, "lower_mark_eV": -5.4, "upper_mark_eV": -0.3}, "Pt 5d": {"electrons_per_atom": 9.0, "centre_eV": -3.72, "lower_mark_eV": -5.2, "upper_mark_eV": -2.0}, "Ge 4s": {"electrons_per_atom": 1.3, "centre_eV": -9.13, "lower_mark_eV": -11.1, "upper_mark_eV": -4.2}, "Ge 4p": {"electrons_per_atom": 2.8, "centre_eV": -3.18, "lower_mark_eV": -7.1, "upper_mark_eV": -1.0}}, "states_at_the_fermi_level_per_eV_per_atom": 0.53, "mean_states_per_eV_per_atom_in_ranges_from_the_fermi_level": {"−1.5 to 0 eV": 0.46, "−0.3 to 0 eV": 0.48, "0 to 0.3 eV": 0.43, "0 to 1.5 eV": 0.53}, "shares_at_the_fermi_level_percent": {"La 5d": 58, "Ge 4p": 19, "Pt 5d": 8, "La 4f": 5, "Ge 4s": 2, "the rest": 7}, "states_at_the_fermi_level_per_eV_per_atom_of_its_element": {"La 5d": 0.93, "La 4f": 0.086, "Pt 5d": 0.27, "Ge 4s": 0.016, "Ge 4p": 0.2}}, "ground_state": {"method": "r²SCAN", "program": "our DFT code", "energy_above_hull_meV_per_atom": 0, "magnetic_order": "none"}, "notes_on_the_results": {"notes": ["Within 1.5 eV of the Fermi level the density of states, per eV and atom and averaged over about 0.1 eV, is highest (0.99) at +1.40 eV. Within 1.5 eV of the Fermi level it is lowest (0.17) at −0.50 eV."]}, "run_times": {"this_property": ["Our DFT code, r²SCAN single point with density of states (12 atoms, 6×6×6 k-mesh, 12×12×12 k-mesh for the density of states): 52 s on 16 vCPUs (AMD EPYC)."]}}